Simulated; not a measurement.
{"formula": "Cs4(HSeO4)2(H3AsO4)(SeO4)", "space_group": "P2_1", "property": "band gap under pressure", "method": {"name": "r²SCAN, from cells of slightly less and more volume with the shape and atoms relaxed, at 0 K", "program": "dft", "known_error": "In our tests of r²SCAN on nine mostly stiff crystals without moments, the gap's dE/d ln V was on average 1.0 eV from the measured one and its dE/dP 7 meV per GPa, though a soft crystal's error per GPa can be many times that."}, "notes": ["The remaining notes are on the crystal's structure and ground state.", "The gap in r²SCAN is typically 20 to 30% too narrow, by our tests."], "caution": "Some of these results are doubtful; see the notes after them.", "values": {"gap_slope_with_pressure_meV_per_GPa": 38.6, "gap_slope_with_log_volume_eV": -0.71, "least_direct_gap_slope_with_log_volume_eV": -0.71, "hydrostatic_bulk_modulus_GPa": 18.5}, "structure": {"cell": {"a": 5.938, "b": 13.9, "c": 11.968, "beta": 96.19}, "sites": [["Cs", "2a", 0.2058, 0, 0.4074], ["Cs", "2a", 0.2231, 0.2565, 0.1364], ["Cs", "2a", 0.2835, 0.0174, 0.8626], ["Cs", "2a", 0.2924, 0.2786, 0.5841], ["H", "2a", 0.1297, 0.6782, 0.3231], ["H", "2a", 0.1096, 0.9192, 0.0887], ["H", "2a", 0.2301, 0.6428, 0.0203], ["H", "2a", 0.3678, 0.6028, 0.6838], ["H", "2a", 0.404, 0.3257, 0.8924], ["As", "2a", 0.2533, 0.7696, 0.1426], ["Se", "2a", 0.2251, 0.7544, 0.6487], ["Se", "2a", 0.2468, 0.5099, 0.8683], ["Se", "2a", 0.2723, 0.5262, 0.3579], ["O", "2a", 0.0207, 0.2014, 0.3574], ["O", "2a", 0.0324, 0.0153, 0.1331], ["O", "2a", 0.0666, 0.6174, 0.3537], ["O", "2a", 0.1431, 0.6648, 0.0853], ["O", "2a", 0.184, 0.7831, 0.2708], ["O", "2a", 0.1574, 0.858, 0.0499], ["O", "2a", 0.2063, 0.4606, 0.2468], ["O", "2a", 0.2448, 0.4719, 0.4755], ["O", "2a", 0.2858, 0.8133, 0.7653], ["O", "2a", 0.2643, 0.8146, 0.5365], ["O", "2a", 0.3411, 0.4182, 0.9475], ["O", "2a", 0.3152, 0.4974, 0.7394], ["O", "2a", 0.3593, 0.6097, 0.9243], ["O", "2a", 0.4279, 0.6622, 0.6493], ["O", "2a", 0.4589, 0.2612, 0.8641], ["O", "2a", 0.4851, 0.0808, 0.6441]], "relaxed_in": "r²SCAN", "starting_structure": "a calculated one from the Materials Project"}, "ground_state": {"method": "r²SCAN", "program": "dft", "energy_above_hull_meV_per_atom": 0, "band_gap_eV": 4.59, "magnetic_order": "none"}, "notes_on_the_results": {"notes": ["With 2% less and more volume (steps of 0.02 in ln V), and the shape and atoms relaxed, the pressure changes by +0.39 and −0.35 GPa, which is a bulk modulus of 18.5 GPa. Each 1% of volume changes a by 0.45%, b by 0.30% and c by 0.27%, and the angles too.", "The r²SCAN gap changes by +15 meV when squeezed and by −13 meV when stretched, so dE/d ln V is −0.71 eV and dE/dP is 38.6 meV per GPa.", "The gap stays direct, so the least direct gap has nearly the same slope.", "A slope of under 1 eV in the volume is within the method's error, so even its sign is unsure.", "The remaining notes are on the crystal's structure and ground state.", "The crystal's relaxation moved far from the starting structure."]}, "run_times": {"this_property": ["r²SCAN relaxation in a fixed cell, 9 runs (58 atoms, 40 k-points): from 90 s (4 steps) to 5.9 min (8 steps) on 16 vCPUs (Intel Xeon), summing to 32 min.", "r²SCAN single point with band energies, 3 runs (58 atoms, 12 k-points): from 33 s (bands at 17 k-points) to 74 s (bands at 27 k-points) on 16 vCPUs (Intel Xeon), summing to 2.8 min.", "Together these used 9.1 vCPU-hours."]}}